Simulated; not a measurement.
{"formula": "Nb2O5", "space_group": "C2/m", "property": "dielectric response", "method": {"name": "r²SCAN perturbation theory, at 0 K", "program": "dft", "known_error": "In our tests against measurements, in r²SCAN, electronic permittivities under 5, in transition metals' compounds, were typically 10% off (4 crystals)."}, "notes": ["The indices and the reflectance, at normal incidence, hold well below the gap and above the vibrations, and the polarisability is by Clausius and Mossotti's relation. A single permittivity is a mean over directions, and the single index and the reflectance follow from the mean electronic permittivity. The principal indices are listed lowest first, and the birefringence is their spread.", "Tensors have x along a and y in the plane of a and b, and a Born tensor is that of the atom at its site's listed position, with a row for each direction of the field. An element's sites are numbered in the structure's order.", "The listed frequencies are harmonic, at Γ and transverse, with each degenerate set given once, and a negative one is imaginary. Stability away from Γ wasn't calculated.", "The remaining notes are on the crystal's structure and ground state.", "The gap in r²SCAN is typically 20 to 30% too narrow, by our tests."], "values": {"static_permittivity": null, "electronic_permittivity": 4.88, "ionic_permittivity": null, "refractive_index": 2.21, "principal_refractive_indices": [2.157, 2.185, 2.285], "birefringence": 0.128, "reflectance_below_the_gap": 0.142, "electronic_polarisability_Å3_per_formula_unit": 13.3, "static_permittivity_tensor": null, "electronic_permittivity_tensor": [[4.76, 0, 0.03], [0, 5.22, 0], [0.03, 0, 4.66]], "born_charges_e": [{"site": "Nb1", "mean": 8.46, "tensor": [[8.2, 0, 0.7], [0, 10.06, 0], [-0.06, 0, 7.11]]}, {"site": "Nb2", "mean": 6.19, "tensor": [[5.52, 0, 0.86], [0, 6.96, 0], [1.01, 0, 6.1]]}, {"site": "Nb3", "mean": 6.32, "tensor": [[7.17, 0, 0.05], [0, 6.61, 0], [0.2, 0, 5.18]]}, {"site": "Nb4", "mean": 8.61, "tensor": [[7.87, 0, -0.31], [0, 10.28, 0], [0.13, 0, 7.67]]}, {"site": "Nb5", "mean": 7.22, "tensor": [[6.68, 0, 0.12], [0, 7.2, 0], [0.67, 0, 7.77]]}, {"site": "Nb6", "mean": 7.08, "tensor": [[7.79, 0, 0.11], [0, 7.19, 0], [-0.47, 0, 6.25]]}, {"site": "Nb7", "mean": 7.09, "tensor": [[6.29, 0, -0.22], [0, 7.06, 0], [-0.42, 0, 7.92]]}, {"site": "Nb8", "mean": 5.87, "tensor": [[5.92, 0, -0.64], [0, 5.56, 0], [-0.57, 0, 6.14]]}, {"site": "O1", "mean": -2.73, "tensor": [[-4.78, 0, -0.47], [0, -1.12, 0], [-0.94, 0, -2.3]]}, {"site": "O2", "mean": -2.14, "tensor": [[-1.04, 0, -0.5], [0, -0.82, 0], [-0.14, 0, -4.55]]}, {"site": "O3", "mean": -2.98, "tensor": [[-6.51, 0, -0.09], [0, -1.23, 0], [-0.27, 0, -1.19]]}, {"site": "O4", "mean": -2.81, "tensor": [[-1.11, 0, -0.01], [0, -1.13, 0], [0.03, 0, -6.18]]}, {"site": "O5", "mean": -2.75, "tensor": [[-6.12, 0, -0.1], [0, -0.99, 0], [-0.19, 0, -1.15]]}, {"site": "O6", "mean": -2.47, "tensor": [[-0.82, 0, -0.01], [0, -1.12, 0], [-0.06, 0, -5.48]]}, {"site": "O7", "mean": -2.78, "tensor": [[-2.24, 0, 0], [0, -4.33, 0], [-0.08, 0, -1.76]]}, {"site": "O8", "mean": -2.82, "tensor": [[-6.36, 0, 0], [0, -1.25, 0], [0.2, 0, -0.85]]}, {"site": "O9", "mean": -2.52, "tensor": [[-1.13, 0, -0.04], [0, -0.94, 0], [0.17, 0, -5.49]]}, {"site": "O10", "mean": -2.56, "tensor": [[-5.6, 0, 0.1], [0, -0.95, 0], [0.19, 0, -1.14]]}, {"site": "O11", "mean": -2.87, "tensor": [[-0.99, 0, -0.08], [0, -1.19, 0], [-0.01, 0, -6.42]]}, {"site": "O12", "mean": -3.11, "tensor": [[-2.38, 0, -0.03], [0, -5.55, 0], [-0.02, 0, -1.41]]}, {"site": "O13", "mean": -3.14, "tensor": [[-1.46, 0, -0.28], [0, -5.67, 0], [-0.2, 0, -2.29]]}, {"site": "O14", "mean": -2.46, "tensor": [[-5.38, 0, 0.21], [0, -1.02, 0], [0.64, 0, -0.97]]}, {"site": "O15", "mean": -2.55, "tensor": [[-0.9, 0, 0.37], [0, -1.07, 0], [0.17, 0, -5.69]]}, {"site": "O16", "mean": -3.13, "tensor": [[-2.32, 0, 0.13], [0, -5.69, 0], [0.07, 0, -1.39]]}, {"site": "O17", "mean": -3.58, "tensor": [[-1.28, 0, -0.04], [0, -8.17, 0], [-0.06, 0, -1.28]]}, {"site": "O18", "mean": -2.95, "tensor": [[-1.34, 0, 0.17], [0, -5.18, 0], [-0.1, 0, -2.33]]}, {"site": "O19", "mean": -2.96, "tensor": [[-2.34, 0, 0.03], [0, -5.51, 0], [0.04, 0, -1.02]]}, {"site": "O20", "mean": -3.53, "tensor": [[-1.34, 0, -0.04], [0, -8.01, 0], [0.1, 0, -1.24]]}], "infrared_active_frequencies_cm-1": [-83, -75, 56, 56, 67, 68, 98, 113, 118, 121, 125, 133, 143, 152, 156, 164, 177, 185, 187, 189, 203, 204, 206, 212, 216, 233, 239, 247, 248, 250, 258, 261, 264, 265, 265, 267, 272, 272, 276, 276, 277, 282, 289, 292, 299, 303, 313, 322, 333, 336, 352, 361, 370, 387, 417, 433, 434, 449, 458, 462, 469, 471, 477, 485, 495, 499, 541, 601, 662, 662, 676, 734, 761, 789, 801, 891, 921, 962, 997, 1002, 1016], "permittivity_that_each_adds": null, "other_optical_frequencies_cm-1": [-83, -73, 55, 63, 72, 73, 80, 89, 94, 106, 111, 113, 124, 139, 148, 150, 154, 162, 172, 174, 179, 193, 202, 205, 208, 215, 219, 220, 228, 236, 242, 248, 252, 257, 258, 260, 263, 266, 268, 269, 273, 275, 276, 280, 290, 292, 293, 297, 310, 319, 336, 343, 357, 369, 377, 408, 415, 430, 446, 447, 450, 452, 457, 464, 473, 477, 484, 495, 541, 554, 601, 610, 655, 662, 683, 755, 786, 821, 887, 937, 996, 1000, 1011, 1014], "highest_polar_longitudinal_frequency_cm-1": 1017}, "measured": ["Measured on Nb2O5 (H, P2/m): highest zone-centre phonon 995 cm⁻¹ (298 K).", "Measured on Nb2O5 (B, C2/c): refractive index 2.64 (at 632.8 nm)."], "structure": {"cell": {"a": 28.752, "b": 3.8, "c": 17.712, "beta": 125.08}, "sites": [["Nb", "4i", 0.0203, 0, 0.3707], ["Nb", "4i", 0.0613, 0, 0.1015], ["Nb", "4i", 0.0751, 0, 0.9024], ["Nb", "4i", 0.1122, 0, 0.6332], ["Nb", "4i", 0.1548, 0, 0.3714], ["Nb", "4i", 0.2079, 0, 0.9021], ["Nb", "4i", 0.2476, 0, 0.6325], ["Nb", "4i", 0.3417, 0, 0.8994], ["O", "4i", 0.015, 0, 0.9403], ["O", "4i", 0.0246, 0, 0.7828], ["O", "4i", 0.0522, 0, 0.6481], ["O", "4i", 0.0652, 0, 0.5004], ["O", "4i", 0.0919, 0, 0.3687], ["O", "4i", 0.102, 0, 0.2238], ["O", "4i", 0.1298, 0, 0.0742], ["O", "4i", 0.1447, 0, 0.9132], ["O", "4i", 0.1689, 0, 0.7802], ["O", "4i", 0.1875, 0, 0.6371], ["O", "4i", 0.2082, 0, 0.5012], ["O", "4i", 0.23, 0, 0.3581], ["O", "4i", 0.2734, 0, 0.0615], ["O", "4i", 0.2855, 0, 0.9148], ["O", "4i", 0.3041, 0, 0.7764], ["O", "4i", 0.3311, 0, 0.6404], ["O", "4i", 0.3764, 0, 0.3557], ["O", "4i", 0.4114, 0, 0.0551], ["O", "4i", 0.4255, 0, 0.9113], ["O", "4i", 0.4808, 0, 0.6472]], "relaxed_in": "r²SCAN", "starting_structure": "a calculated one from the Materials Project"}, "ground_state": {"method": "r²SCAN", "program": "dft", "energy_above_hull_meV_per_atom": 0, "magnetic_order": "none"}, "notes_on_the_results": {"notes": ["The static permittivity is too unsure to count as a result. A vibration at Γ is imaginary, at 83i cm⁻¹, so in r²SCAN the crystal would distort, unless zero-point motion or heat holds it. The ions' response holds only at a minimum. Moving the atoms along the vibration at 83i cm⁻¹ would lower the space group to P-1. From the electrons and the real vibrations alone, the static permittivity would be 41.8 along b, and from 24.9 to 26.8 in the plane of a and c, with a mean of 31.2.", "The lowest optical vibration's kinetic energy is 90% Nb and 10% O, and the highest one's 92% O.", "By site, the lowest vibration's kinetic energy is 58% Nb4 and 28% Nb1.", "The structure's symmetry forbids piezoelectricity."]}, "run_times": {"this_property": ["r²SCAN DFPT Γ-point phonons, permittivity and Born charges with their ground state (56 atoms, 40 k-points, further k-points of its own for the field's response): 7.0 min on 16 vCPUs (AMD EPYC)."]}}